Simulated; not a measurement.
{"subject": "Diffusion of one Co adatom on Cu(100) with W in a quarter of its top layer", "series": ["Adatoms on Cu(100) with W in a quarter of its top layer, in which the adatom changes", "Co adatoms on Cu(100), with a solute in a quarter of its top layer, in which the solute changes"], "substrate": "The cell has Cu₇₆W₄ and one adatom, in 10.08 × 10.08 Å at 90°, and is 22.6 Å high. It was cut from the fcc crystal (a = 3.564 Å in PBEsol), with close-packed rows along x, and its lowest 32 atoms are held. The added element's arrangement is a chosen model, p(2×2), and wasn't compared with others, such as mixed, clustered or misfitted ones. In PBEsol the slab's moments of over 0.3 μB are of both signs. The clean slab was relaxed in each semilocal method, also from one random shake, which found nothing lower by over 0.02 eV. The lowest site's slab was also relaxed without its adatom. It ended under that clean slab, by 0.51 eV in PBEsol (with atoms moved by up to 1.3 Å), 0.38 eV in r²SCAN+rVV10 (with atoms moved by up to 1.3 Å) and 0.48 eV in RPBE (with atoms moved by up to 1.4 Å). So there adsorption energies count from that reconstructed layer, which this cell's size may select, and whose arrangement the site may or may not share. The clean surface's other values, the changes from it and the names of places are of the first structure. No other reconstruction was tried, whatever the real face does.", "method": {"PBEsol": "Plane-wave PAW in the DFT code, with a cutoff of 420 eV (the middle of a smooth one), 3 × 3 k-points centred on Γ, Gaussian smearing of 0.15 eV extrapolated to zero, and a dipole correction. Spin is collinear, with a free moment. Each site and saddle is converged to 0.03 eV/Å on DFT's own forces, and each saddle's DFT curvature along its path is negative or nearly zero, unless a doubt says otherwise. Forces had an SCF tolerance of 1e-6 eV an atom, which is looser than the default. Each energy had the default, and the program's search for lower electronic states. In a magnetic slab that search keeps the order of the slab's moments.", "r²SCAN+rVV10": "Converged in the same way at its own lattice constant (-0.1%), with a cutoff of 510 eV. Its points began at PBEsol's, and it had no search of its own for other sites or paths.", "RPBE": "Converged in the same way at its own lattice constant (+3.1%), with a cutoff of 420 eV. Its points began at PBEsol's, and it had no search of its own for other sites or paths.", "search": "The learned potential PET-OMat-S v1.0.0, corrected to this case's 76 PBEsol points, proposed the structures. From 9 unlike places it found 5 sites and traced 37 paths between sites, and 16 exchanges with one surface atom, of which DFT followed the lowest if it came within about 0.6 eV of the hops. Every energy here is DFT's, but which sites a saddle joins, and the stability of each point in other directions, rest on that corrected potential.", "left_out": "The energies have no zero-point or thermal part, and no spin–orbit coupling. The cell is neutral, and the surface has no defects but those named."}, "known_errors": ["No measurement on a strained, capped, alloyed or partly covered metal was compared. Against 87 measured barriers on flat faces, mostly of metals, r²SCAN+rVV10's median error is 26% (0.08 eV), more often too high than too low, which misses our mark of 20%. Between cases that share an adatom or a substrate and differ by over 0.1 eV, it has the right order in 169 of 186 pairs, with a mean error of 47% of the mean difference. The measurements have errors too, and those of different laboratories sometimes differ severalfold. On the 67 that all three have, the median errors are 25% in r²SCAN+rVV10, 26% in PBEsol and 19% in RPBE.", "Against 26 measured adsorption energies of metal atoms, nearly all on metals, r²SCAN+rVV10's median error is 26% (0.53 eV; always guessing the measured median gives 15%), and it binds too strongly in 21. That misses our mark of 10%.", "A harder search from other starts, begun on another potential, was made for 24 random cases of this sort. It changed none of 31 barriers by over 0.03 eV, and 2 more had a value in only one of the searches. Rearranged structures are only met by chance, and it met one over 0.1 eV below the usual search's lowest in 1 of those cases. In one its lowest site was 1.6 eV (20%) higher.", "In 15 random cases on flat metals, two more layers with a finer k-mesh and more vacuum changed barriers by a mean of 0.01 eV (2% of their mean size) and at most 0.03 eV, and adsorption energies by a mean of 0.04 eV (1% or less of their mean size) and at most 0.14 eV. In 1 case the larger cell gave no barrier. In one more the two cells' lowest sites were unlike structures, 2.8 eV apart.", "In 11 random cases on flat metals, a wider cell changed barriers by a mean of 0.01 eV (3% of their mean size) and at most 0.07 eV, and adsorption energies by a mean of 0.04 eV (1% of their mean size) and at most 0.11 eV. In one more the two cells' lowest sites were unlike structures, 1.1 eV apart."], "meanings": "An adsorption energy is from the clean slab and the free atom, and is negative where the atom binds. A barrier for hopping is the highest saddle on the lowest route that was found from the adatom's lowest site to a copy of it, less that site's energy. A structure counts as rearranged, and not as a site, if an atom of the slab has left its place, or if the adatom lies over 2 Å below where it would touch the slab from above (by covalent radii).", "doubts": ["Some of these results are doubtful; see the notes after them."], "energies_eV": {"barrier for hopping, in the easiest direction": {"PBEsol": 0.646, "r²SCAN+rVV10": 0.525, "RPBE": 0.483}, "adsorption energy": {"PBEsol": -5.205, "r²SCAN+rVV10": -4.248, "RPBE": -3.887}, "adsorption energy in the rearranged structure": {"PBEsol": -5.614}}, "not_found": ["The barrier for hopping in any other direction isn't given in PBEsol, as its path slides an endless row of the surface partway, which only so small a cell allows.", "The barrier for hopping in any other direction isn't given in RPBE, as its path slides an endless row of the surface partway, which only so small a cell allows.", "The barrier for exchange with a surface atom isn't given in PBEsol, as its path slides an endless row of the surface partway, which only so small a cell allows.", "The barrier for exchange with a surface atom isn't given in RPBE, as its path slides an endless row of the surface partway, which only so small a cell allows.", "The barrier for hopping in any other direction isn't given in r²SCAN+rVV10, as a structure that it uses has a whole endless row of the surface slid along, which only so small a cell allows.", "The barrier for exchange with a surface atom isn't given in r²SCAN+rVV10, as a structure that it uses has a whole endless row of the surface slid along, which only so small a cell allows."], "agreement_between_methods": ["The barrier for hopping spans 0.163 eV among these 3 methods, or 30% of their mean size.", "The adsorption energy spans 1.318 eV among these 3 methods, or 30% of their mean size.", "They agree on the sign of each energy that more than one of them gives."], "rates_per_second": {"about": "At 25, 100, 250 and 400 °C, for crossing one copy of that saddle from the site that its barrier counts from, by transition-state theory with no tunnelling or recrossing. Every method takes PBEsol's prefactors, which treat the adatom alone, on a held slab, as a quantum harmonic oscillator. The prefactors haven't been checked against measurements, and an error of 0.1 eV in a barrier changes a rate 49-fold at 25 °C and 5.6-fold at 400 °C.", "hopping, in the easiest direction": {"prefactor": "4.2e12, 4.1e12, 4.1e12, 4.1e12 (from vibrations of 4.2, 5.0 and 6.8 THz at the site, and 5.0 and 7.0 THz across the saddle)", "PBEsol": "5.0e1, 7.8e3, 2.5e6, 6.0e7", "r²SCAN+rVV10": "5.6e3, 3.4e5, 3.6e7, 4.8e8", "RPBE": "2.9e4, 1.2e6, 9.2e7, 1.0e9", "fastest_over_slowest": "5.7e2, 1.6e2, 37, 17"}}, "routes_in_PBEsol": {"barrier for hopping, in the easiest direction": "On the corrected potential the route has 2 moves, of 2.4 and 2.6 Å, and advances by (0.0, 5.0) Å."}, "sites_and_saddles_in_PBEsol": {"lowest site": {"nearest_neighbours_A": "1 W at 2.17", "height_over_the_clean_slab's_outermost_atom_A": 1.24, "most_displaced_atom_of_the_slab": "Cu, by 1.33 Å, with its neighbours 1 Cu at 2.50, 1 Cu at 2.51, 1 Cu at 2.53, 1 Cu at 2.54, 1 Cu at 2.63, 2 W at 2.66, 1 Cu at 2.69 Å", "adatom's_Bader_charge_e": -0.11, "adatom's_Hirshfeld_moment_muB_along_the_top_layer's": 1.04, "atoms_around_the_adatom_A": "Co 0.00 0.00 0.00; W 1.31 1.20 -1.24; Cu -1.53 1.22 -1.31; Cu 1.40 -1.38 -1.30; Cu -1.59 -1.35 -1.28; Cu -0.15 -0.07 -3.02; Cu 3.65 -0.03 -1.02; Cu -0.14 2.46 -3.05; Cu 2.38 -0.07 -3.19; Cu -0.14 -2.56 -3.06; Cu -2.72 -0.06 -3.10; Cu 1.29 3.72 -1.35"}, "saddle of the hop in the easiest direction": {"energy_over_the_lowest_site_eV": 0.646, "nearest_neighbours_A": "1 W at 2.11", "height_over_the_clean_slab's_outermost_atom_A": 1.55, "most_displaced_atom_of_the_slab": "Cu, by 1.32 Å, with its neighbours 1 Cu at 2.49, 1 Cu at 2.51, 1 Cu at 2.52, 1 Cu at 2.54, 1 Cu at 2.65, 2 W at 2.67, 1 Cu at 2.67 Å", "adatom's_Bader_charge_e": -0.07, "adatom's_Hirshfeld_moment_muB_along_the_top_layer's": 0.92, "adatom's_rough_share_of_the_motion_along_the_path": 0.94, "atoms_around_the_adatom_A": "Co 0.00 0.00 0.00; W 1.37 0.00 -1.61; Cu -1.53 0.00 -1.69; Cu -1.36 2.49 -1.57; Cu -1.37 -2.49 -1.57; Cu 1.32 2.52 -1.58; Cu 1.32 -2.52 -1.58; Cu -0.10 1.27 -3.38; Cu -0.10 -1.27 -3.38; Cu 3.67 1.25 -1.33; Cu 3.67 -1.25 -1.33"}, "saddle of the hop in another direction, whose barrier isn't given": {"energy_over_the_lowest_site_eV": 0.643, "nearest_neighbours_A": "1 W at 2.16", "height_over_the_clean_slab's_outermost_atom_A": 1.27, "most_displaced_atom_of_the_slab": "Cu, by 0.87 Å", "adatom's_Bader_charge_e": -0.1, "adatom's_Hirshfeld_moment_muB_along_the_top_layer's": -0.96, "adatom's_rough_share_of_the_motion_along_the_path": 0.0, "atoms_around_the_adatom_A": "Co 0.00 0.00 0.00; W 1.24 -1.24 -1.26; Cu -1.45 -1.28 -1.35; Cu 1.26 1.48 -1.34; Cu -1.46 1.48 -1.31; Cu -0.10 0.16 -3.06; Cu -0.57 -3.65 -1.14; Cu 3.70 -0.38 -1.14; Cu -0.01 -2.37 -3.18; Cu 2.43 0.21 -3.14; Cu -2.62 0.17 -3.12; Cu -0.12 2.69 -3.12"}, "end of the exchange": {"nearest_neighbours_A": "1 Cu at 2.36, 1 Cu at 2.42, 1 Cu at 2.45, 1 Cu at 2.46, 1 Cu at 2.52, 1 Cu at 2.58, 1 Cu at 2.59, 1 Cu at 2.63", "height_over_the_clean_slab's_outermost_atom_A": -0.09, "most_displaced_atom_of_the_slab": "Cu, by 2.17 Å, with its neighbours 1 Co at 2.36, 1 Cu at 2.38, 1 Cu at 2.41, 1 W at 2.47 Å", "place": "in the place of the atom that it pushed out", "adatom's_Bader_charge_e": 0.14, "adatom's_Hirshfeld_moment_muB_along_the_top_layer's": 1.67, "atoms_around_the_adatom_A": "Co 0.00 0.00 0.00; Cu -1.13 -1.53 1.40; Cu 1.21 1.03 -1.82; Cu -1.32 1.03 -1.79; Cu 2.44 -0.29 -0.05; Cu -0.08 2.52 -0.02; Cu -2.58 -0.22 -0.01; Cu 1.17 -1.55 -1.72; Cu -1.30 -1.55 -1.69; Cu -0.03 -3.14 0.03; W 2.42 2.37 0.03; W -2.58 2.41 0.02; Cu -0.07 -0.28 -3.58; W 2.46 -2.99 0.04; W -2.59 -3.02 0.07; Cu 1.20 3.53 -1.89"}, "other site 1": {"energy_over_the_lowest_site_eV": 0.0, "nearest_neighbours_A": "1 W at 2.17", "height_over_the_clean_slab's_outermost_atom_A": 1.24, "most_displaced_atom_of_the_slab": "Cu, by 1.33 Å, with its neighbours 1 Cu at 2.48, 1 Cu at 2.50, 1 Cu at 2.52, 1 Cu at 2.57, 1 Cu at 2.58, 1 Cu at 2.60, 1 W at 2.66, 1 W at 2.68 Å", "adatom's_Bader_charge_e": -0.11, "adatom's_Hirshfeld_moment_muB_along_the_top_layer's": 1.04, "atoms_around_the_adatom_A": "Co 0.00 0.00 0.00; W 1.32 -1.20 -1.24; Cu -1.53 -1.22 -1.31; Cu 1.40 1.38 -1.30; Cu -1.59 1.35 -1.28; Cu -0.15 0.07 -3.02; Cu 3.65 0.03 -1.02; Cu -0.13 -2.46 -3.05; Cu 2.38 0.07 -3.19; Cu -0.14 2.56 -3.06; Cu -2.72 0.06 -3.10; Cu 1.30 -3.72 -1.35"}, "rearranged structure": {"energy_over_the_lowest_site_eV": -0.409, "place": "beneath the surface", "nearest_neighbours_A": "1 Cu at 2.25, 1 W at 2.33, 1 W at 2.36, 1 Cu at 2.39, 1 Cu at 2.40, 1 Cu at 2.45, 1 Cu at 2.46", "height_over_the_clean_slab's_outermost_atom_A": -0.35, "most_displaced_atom_of_the_slab": "Cu, by 2.10 Å, with its neighbours 1 Co at 2.25, 1 Cu at 2.39, 1 Cu at 2.47, 1 W at 2.82, 1 W at 3.07 Å", "adatom's_Bader_charge_e": -0.22, "adatom's_Hirshfeld_moment_muB_along_the_top_layer's": 0.0, "change_in_the_work_function_eV": 0.0, "atoms_around_the_adatom_A": "Co 0.00 0.00 0.00; Cu -0.16 -1.09 1.96; W 2.29 -0.21 0.34; W -2.32 -0.23 0.35; Cu 1.26 1.27 -1.59; Cu -1.30 1.26 -1.58; Cu 1.25 -1.32 -1.65; Cu -1.27 -1.32 -1.63; Cu -0.02 2.51 0.25; Cu 1.21 -2.62 0.59; Cu -1.33 -2.68 0.59; Cu -0.02 0.00 -3.36; Cu 2.50 2.49 0.21; Cu -2.54 2.47 0.21; Cu -0.02 2.52 -3.35; Cu 2.52 0.01 -3.36"}}, "clean_surface": {"work_function_eV": {"PBEsol": 4.61, "r²SCAN+rVV10": 4.69, "RPBE": 4.44}, "top_layer's_d_band_centre_from_the_Fermi_level_eV": {"PBEsol": {"Cu": -2.6, "W": -0.45}}, "largest_Hirshfeld_moment_of_an_atom_muB": {"PBEsol": 0.4, "r²SCAN+rVV10": 1.76, "RPBE": 1.66}}, "free_atom": {"moment_muB": {"PBEsol": 3.0, "r²SCAN+rVV10": 3.0, "RPBE": 3.0}}, "notes_on_the_results": {"doubts": ["PBEsol converged on a lower minimum than the one given, which the search's last paths don't include, so it may have missed a lower site.", "The search met a structure in which the atom has gone beneath the surface, or displaced or reacted with its atoms, and which is 0.41 eV lower in PBEsol. So any barriers are those of a metastable adatom, and the barrier to that structure, which wasn't calculated, may be lower.", "At the saddle of the hop in another direction an atom far from the adatom has moved by 0.8 Å, so its energy probably depends on the cell's size.", "At the end of the exchange an atom far from the adatom has moved by 1.3 Å, so its energy probably depends on the cell's size."]}, "run_times": ["r²SCAN+rVV10 relaxation of a bulk metal in the DFT code (1 atoms): 8 s on 8 vCPUs (AMD EPYC).", "r²SCAN+rVV10 relaxation of a clean slab (80 atoms): 1,097 s on 16 vCPUs (AMD EPYC).", "PBEsol relaxation of a bulk metal in the DFT code (1 atoms): 7 s on 8 vCPUs (AMD EPYC).", "PBEsol relaxation of a clean slab, 2 runs (80 atoms): 72 to 1,019 s each on 16 vCPUs (AMD EPYC).", "search for sites and paths on the learned potential PET-OMat-S v1.0.0 (81 atoms): 2,812 s on 8 vCPUs (AMD EPYC).", "PBEsol single points that steer the search in the DFT code, 25 runs (81 atoms): 15 to 53 s each on one H100.", "search for sites and paths on the learned potential PET-OMat-S v1.0.0, corrected to the DFT points so far, 10 runs (81 atoms): 664 to 1,230 s each on 16 vCPUs (AMD EPYC).", "PBEsol points that settle a minimum, and its search for lower states, in the DFT code, 7 runs (81 atoms): 35 to 67 s each on one H100.", "PBEsol points that settle a saddle, and its search for lower states, in the DFT code, 5 runs (81 atoms): 38 to 62 s each on one H100.", "PBEsol single point of a clean slab, with the search for lower states, in the DFT code (80 atoms): 892 s on 16 vCPUs (AMD EPYC).", "PBEsol states of a free atom in the DFT code (1 atoms): 26 s on 8 vCPUs (AMD EPYC).", "PBEsol single points for the adatom's vibrations in the DFT code, 2 runs (81 atoms): 35 to 36 s each on one H100.", "r²SCAN+rVV10 single point of a clean slab, with the search for lower states, in the DFT code, 2 runs (80 atoms): 50 to 87 s each on one H100.", "r²SCAN+rVV10 states of a free atom in the DFT code (1 atoms): 152 s on 8 vCPUs (AMD EPYC).", "r²SCAN+rVV10 points that settle a minimum, and its search for lower states, in the DFT code, 2 runs (81 atoms): 139 to 143 s each on one H100.", "r²SCAN+rVV10 points that settle a saddle, and its search for lower states, in the DFT code, 4 runs (81 atoms): 125 to 307 s each on one H100.", "RPBE relaxation of a bulk metal in the DFT code (1 atoms): 6 s on 8 vCPUs (AMD EPYC).", "RPBE relaxation of a clean slab, 2 runs (80 atoms): 41 to 694 s each on 16 vCPUs (AMD EPYC).", "RPBE single point of a clean slab, with the search for lower states, in the DFT code (80 atoms): 977 s on 16 vCPUs (AMD EPYC).", "RPBE states of a free atom in the DFT code (1 atoms): 30 s on 8 vCPUs (AMD EPYC).", "RPBE points that settle a minimum, and its search for lower states, in the DFT code, 2 runs (81 atoms): 90 to 105 s each on one H100.", "RPBE points that settle a saddle, and its search for lower states, in the DFT code, 4 runs (81 atoms): 93 to 128 s each on one H100.", "PBEsol relaxation of a clean slab (80 atoms): 18 s on one H100.", "PBEsol single point of a clean slab, with the search for lower states, in the DFT code (80 atoms): 27 s on one H100.", "r²SCAN+rVV10 relaxation of a clean slab (80 atoms): 19 s on one H100.", "RPBE relaxation of a clean slab (80 atoms): 16 s on one H100.", "RPBE single point of a clean slab, with the search for lower states, in the DFT code (80 atoms): 70 s on one H100."]}